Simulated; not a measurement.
{"formula": "Mg2AgAu4Zn", "space_group": "P4/mmm", "property": "Bader charges", "method": {"name": "r²SCAN, with Bader's analysis of the density", "program": "our DFT code", "known_error": "In our tests on over 100 crystals, our DFT code's and VASP's mean charges of an element differed by 0.01 e in the median, and by about 0.3 e at most, in perchlorates, where our DFT code's match a calculation with all the electrons."}, "notes": ["A Bader charge is not an oxidation state: in a salt it's usually smaller, and in an alloy it also counts how the atoms share the space.", "Our own script averages the atoms' charges, and gives any maximum of the density on a bond between two like atoms of a non-metal or metalloid to those atoms.", "Electrons between the atoms, as in an electride, count as an atom's unless the density has a maximum there.", "The values leave out spin–orbit coupling."], "structure": {"cell": {"a": 4.415, "c": 6.95}, "sites": [["Mg", "1a", 0, 0, 0], ["Mg", "1d", 0.5, 0.5, 0.5], ["Ag", "1b", 0, 0, 0.5], ["Au", "4i", 0, 0.5, 0.2355], ["Zn", "1c", 0.5, 0.5, 0]], "relaxed_in": "r²SCAN", "starting_structure": "a calculated one from the Open Quantum Materials Database"}, "values": {"mean_charges_e": {"Mg": 1.64, "Ag": 0.01, "Au": -0.95, "Zn": 0.52}, "mean_basin_volumes_Å3": {"Mg": 5.6, "Ag": 17.4, "Au": 23.7, "Zn": 12.2}}, "ground_state": {"method": "r²SCAN", "program": "our DFT code", "energy_above_hull_meV_per_atom": 4, "magnetic_order": "none"}, "run_times": {"this_property": ["Our DFT code, r²SCAN single point with Bader charges (8 atoms, 640 k-points): 23 s on 4 vCPUs (AMD EPYC)."]}}